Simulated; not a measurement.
{"formula": "Hf3PdAl3Si2", "space_group": "P-62m", "property": "optical response and colour of a metal", "method": {"name": "r²SCAN", "program": "dft", "known_error": "In our tests on 21 metals, its reflectance near 633 nm missed the measured one by 4 percentage points in the median, but by 19 to 28 in copper, TiN and AuAl₂, and in an earlier test by 38 in VN."}, "notes": ["The spectrum is that of independent particles, without local fields or spin–orbit coupling. The free electrons' damping isn't calculated, but taken as 0.1 eV. The transitions between bands are smeared by 0.1 eV, and their lifetimes, which would smooth peaks and dips, are left out.", "A reflectance is a flat surface's at normal incidence, and the colour is that of its mirror reflection in daylight. They and ε are means over polarisations. The film is free-standing and has that mean ε, and the sunlight is AM1.5G. The sphere is far smaller than the wavelength, and a value for a range is a mean over photon energy. The dip is the lowest clear local minimum from 390 to 750 nm, and its place is only rough.", "The lowest plasmon is taken as the first energy at which ε₁ rises through zero with an ε₂ under 2, or under 5 if that zero is sharp. The strongest peak of energy loss can lie far higher. Over 8 eV ε₁ often grazes zero, so the plasmon can be many eV wide, and another zero could have counted. Its energy hasn't been tested against measurement."], "values": {"unscreened_plasma_energy_of_free_electrons_eV": 3.14, "least_unscreened_plasma_energy_over_polarisations_eV": 2.71, "polarisation_of_plasmon_and_onset": "across c", "lowest_plasmon_eV": 18.1, "interband_onset_eV": null, "reflectance_percent": {"450 nm": 49, "550 nm": 54, "633 nm": 52, "650 nm": 52}, "permittivity_at_633_nm": {"ε1": 4.6, "ε2": 22}, "dip_in_reflectance": {"wavelength_nm": 420, "reflectance_percent": 48}, "interband_ε2": {"0.5 eV": 63, "0.75 eV": 41, "1 eV": 36, "1.25 eV": 30, "1.5 eV": 27, "2 eV": 23, "3 eV": 17, "5 eV": 11}, "colour_CIELAB": {"L*": 78, "a*": 1, "b*": 4, "C*": 4}, "sunlight_absorbed_by_an_opaque_piece_percent": 44, "daylight_through_a_10_nm_film_percent": 23, "width_of_hyperbolic_range_eV": 0.0, "absorption_of_a_small_sphere_in_water_um2_per_um3": {"400 to 700 nm": 12, "700 to 1350 nm": 4.6}, "mean_interband_ε2_from_800_to_2500_nm": 37}, "structure": {"cell": {"a": 6.636, "c": 3.893}, "sites": [["Hf", "3f", 0.4247, 0, 0], ["Pd", "1a", 0, 0, 0], ["Al", "3g", 0.7541, 0, 0.5], ["Si", "2d", "1/3", "2/3", 0.5]], "relaxed_in": "r²SCAN", "starting_structure": "a calculated one from the Alexandria database"}, "ground_state": {"method": "r²SCAN", "program": "dft", "energy_above_hull_meV_per_atom": 93, "magnetic_order": "none"}, "notes_on_the_results": {"notes": ["The free electrons' plasma energy is 3.14 eV (3.3 across c and 2.7 along c). The plasmon is given for light polarised across c, where the crystal conducts best. That polarisation's ε₁ first rises through zero at 1.43 eV, but with an ε₂ of 28 that is too damped to count as a plasmon. The lowest zero that is sharp, or has little loss, is the plasmon at 18.10 eV.", "For light polarised across c, the ε₂ of the transitions between bands is already over 1 at 0.3 eV, the lowest energy that is looked at, so no onset is given. A clear window, in which it stays under 1 just above the plasmon, is looked for only where the plasmon lies under 5 eV.", "At 633 nm, depending on the polarisation, it reflects 54% across c and 49% along c, a contrast of 4 points by the unrounded values.", "The absorption of a small sphere of it in water has no strong, clear peak between 0.5 and 5 eV, but rises to 50 μm² per μm³ by 5 eV. The sphere's plasmon needs ε₁ near −3.5 and a small ε₂.", "From 0.60 eV to 1.42 eV, ε₁ is negative for one polarisation and positive for another, and that is the widest of several such stretches. But to count as hyperbolic it has to be larger in size than ε₂ in both, and no such range is 0.05 eV wide. Within that stretch it comes nearest at 0.70 eV, where ε is −11 + 53i across c and 6.1 + 31i along c."]}, "run_times": {"this_property": ["r²SCAN single point with independent-particle optics (9 atoms, 539 k-points, 123 bands, k·p interpolation between the k-points): 52 s on 4 vCPUs (AMD EPYC)."]}}